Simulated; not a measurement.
{"material": "amorphous Be₀.₉Lu₀.₁O₀.₆₄N₀.₂₇ on GaN", "family": "amorphous insulators on GaN and silicon carbide", "design": {"channel": "GaN", "host": "Be", "guest": "Lu", "share": 0.1, "nitrogen": 0.3}, "what": "one cell of amorphous Be₀.₉Lu₀.₁O₀.₆₄N₀.₂₇", "formula": "Be72Lu8N22O51", "method": "Quenched from the melt with the learned potential PET-MAD, which also gave the vibrations, and relaxed with its cell in r²SCAN (our DFT code). The gap with vibrations is from one snapshot, so its difference from the gap at rest is noisy. A gap is at Γ. It passes over one filled level for every 20 anions, and up to as many empty ones that are spread over fewer than ten atoms. The optical permittivity is from r²SCAN in VASP.", "check_against_measurements": {"summary": "Barriers for holes were compared with 18 photoemission values from three groups, mostly of simple oxides on GaN. A change of insulator within one group's values was 0.63 eV off, against 1.03 eV for predicting no change, but among the metal oxides alone it was hardly better than predicting no change. Barriers for electrons failed the same check (1.6 eV off, no better than no change), and oxynitrides, the interface's own dipole and the other properties are unchecked.", "properties": {"barrier for holes": {"bar": "missed, with an error in a change of 0.63 eV, where 0.5 was allowed and predicting no change gives 1.03", "least_change_taken_as_resolved": "0.65 eV"}}, "failed": {"barrier for electrons": "an error in a change of 1.63 eV, against a bar of 0.50 and 1.60 for predicting no change"}}, "known_limit": "Against 12 measured cases on GaN and SiC, ten of this method's conduction edges were within about 0.8 eV, as often high as low. MgO's was about 3 eV too low, and that of an oxide of Al and Ti 1.5 eV too high. So a change in the barrier for electrons between insulators was no better than predicting none.", "caveats": ["By our own rule, a cell is partly crystallised if its cations' strongest Bragg peak is over half a perfect crystal's. Glassy ones have 0.15 to 0.4 of it, and some lie between.", "The hybrid's gaps of these glasses can miss those of real films by about 2 eV either way. Silica's is 9.9 eV against a measured 8.9 (Afanas'ev and Stesmans, 2000), and MgO's barriers on GaN are 2.3 eV for holes and 0.1 for electrons, against a measured 1.2 and 2.8 (Supardan and colleagues, 2019)."], "quench_ps": 15.3, "partly_crystallised": false, "density_g_cm3": 3.952, "optical_permittivity_zz": 3.434, "gap_ev": {"r2scan": 4.273, "hse06": 5.206, "dielectric_dependent_pbe0": 6.301, "dielectric_dependent_pbe0_with_vibrations": 5.786}, "cations": {"Be": {"anions_around": 3.472, "median_bond_angstrom": 1.635}, "Lu": {"anions_around": 7.375, "median_bond_angstrom": 2.33}}, "largest_force_left_ev_angstrom": 0.037, "structure_from_learned_potential": {"lattice_angstrom": [[11.029, 0.0, 0.0], [0.0, 11.029, 0.0], [0.0, 0.0, 11.029]], "sites_fractional": [["Be", 0.6332, 0.2765, 0.7902], ["Be", 0.5613, 0.7091, 0.7948], ["Be", 0.6963, 0.9046, 0.9047], ["N", 0.2633, 0.0598, 0.2596], ["O", 0.8632, 0.0554, 0.4309], ["O", 0.17, 0.8789, 0.0669], ["Be", 0.8882, 0.3317, 0.1053], ["Be", 0.1184, 0.8888, 0.7106], ["N", 0.7921, 0.4674, 0.292], ["Be", 0.5123, 0.2076, 0.1462], ["Be", 0.7145, 0.2015, 0.2263], ["O", 0.5654, 0.1613, 0.744], ["O", 0.9667, 0.0215, 0.0178], ["O", 0.412, 0.6854, 0.3575], ["Be", 0.6947, 0.5556, 0.2006], ["O", 0.5159, 0.2293, 0.5251], ["O", 0.7292, 0.6062, 0.5075], ["Be", 0.0045, 0.4358, 0.6467], ["Be", 0.3042, 0.5952, 0.0606], ["Be", 0.4747, 0.533, 0.1347], ["Be", 0.8062, 0.511, 0.5832], ["O", 0.1118, 0.18, 0.7899], ["Be", 0.6243, 0.4677, 0.7214], ["Be", 0.028, 0.2519, 0.6961], ["Be", 0.1015, 0.9682, 0.4938], ["Be", 0.6836, 0.3853, 0.0636], ["O", 0.4308, 0.0028, 0.8602], ["Lu", 0.9502, 0.8487, 0.9158], ["O", 0.995, 0.7126, 0.0495], ["Be", 0.5076, 0.4536, 0.9605], ["N", 0.9551, 0.3762, 0.7728], ["Be", 0.7254, 0.1, 0.412], ["O", 0.4445, 0.7809, 0.7907], ["Be", 0.1392, 0.7283, 0.0752], ["O", 0.2045, 0.6378, 0.1781], ["Be", 0.1831, 0.2158, 0.5228], ["Be", 0.7632, 0.8041, 0.2554], ["O", 0.9967, 0.3815, 0.1864], ["Be", 0.1237, 0.3535, 0.1235], ["Be", 0.652, 0.3059, 0.5265], ["N", 0.8186, 0.404, 0.0025], ["O", 0.2277, 0.6676, 0.959], ["N", 0.6104, 0.5169, 0.0674], ["Be", 0.9321, 0.4879, 0.2637], ["Be", 0.1259, 0.5881, 0.2881], ["Be", 0.716, 0.5501, 0.3812], ["O", 0.0918, 0.6589, 0.7691], ["N", 0.8514, 0.1956, 0.1617], ["O", 0.202, 0.4599, 0.8108], ["Be", 0.4512, 0.137, 0.8205], ["O", 0.2866, 0.1536, 0.6182], ["Lu", 0.8333, 0.9959, 0.632], ["Be", 0.4746, 0.5517, 0.3573], ["N", 0.668, 0.7606, 0.8837], ["N", 0.2389, 0.3002, 0.2017], ["O", 0.023, 0.908, 0.61], ["N", 0.619, 0.8405, 0.2421], ["Be", 0.83, 0.294, 0.6924], ["Be", 0.5503, 0.1, 0.6121], ["O", 0.8132, 0.8044, 0.3936], ["Be", 0.197, 0.5738, 0.4714], ["O", 0.661, 0.066, 0.2695], ["Be", 0.3448, 0.3938, 0.1605], ["Be", 0.9524, 0.1653, 0.4797], ["O", 0.7797, 0.8053, 0.6317], ["Be", 0.7591, 0.7434, 0.7579], ["Be", 0.3272, 0.194, 0.2957], ["N", 0.723, 0.3885, 0.6298], ["O", 0.4444, 0.1423, 0.0463], ["O", 0.6103, 0.6057, 0.3083], ["Be", 0.3265, 0.9644, 0.3518], ["N", 0.1106, 0.3428, 0.5931], ["O", 0.8454, 0.9341, 0.2065], ["Be", 0.1181, 0.0481, 0.3219], ["Be", 0.0758, 0.3909, 0.8559], ["O", 0.2906, 0.267, 0.4298], ["Be", 0.5922, 0.6188, 0.5582], ["O", 0.0923, 0.1155, 0.4691], ["O", 0.4159, 0.6676, 0.1211], ["O", 0.3662, 0.3769, 0.6466], ["Be", 0.5648, 0.9635, 0.2958], ["N", 0.2701, 0.5826, 0.5986], ["N", 0.3424, 0.2396, 0.8487], ["Be", 0.4877, 0.0126, 0.0073], ["Be", 0.5489, 0.9328, 0.5091], ["Be", 0.9644, 0.619, 0.7252], ["Be", 0.1979, 0.6795, 0.6792], ["Be", 0.3284, 0.1701, 0.9797], ["O", 0.4993, 0.5255, 0.5012], ["O", 0.8714, 0.6775, 0.813], ["O", 0.7699, 0.2442, 0.8243], ["Be", 0.9013, 0.9386, 0.3462], ["O", 0.6013, 0.6088, 0.7028], ["Lu", 0.7776, 0.5958, 0.9725], ["N", 0.3674, 0.4562, 0.0238], ["O", 0.0513, 0.1281, 0.2227], ["O", 0.5775, 0.7735, 0.4952], ["O", 0.2819, 0.8398, 0.2706], ["Be", 0.2445, 0.1898, 0.7498], ["Be", 0.4636, 0.9166, 0.7524], ["O", 0.7857, 0.6819, 0.1544], ["N", 0.6462, 0.9786, 0.0228], ["O", 0.637, 0.2604, 0.1119], ["Be", 0.2253, 0.4363, 0.6611], ["O", 0.9471, 0.2938, 0.3977], ["N", 0.0485, 0.9088, 0.3626], ["Be", 0.4248, 0.343, 0.7774], ["O", 0.2549, 0.9455, 0.4889], ["O", 0.2345, 0.814, 0.6872], ["Be", 0.9674, 0.2419, 0.2546], ["Be", 0.0603, 0.3841, 0.456], ["Be", 0.2821, 0.9328, 0.1596], ["Lu", 0.2913, 0.8491, 0.902], ["Be", 0.3773, 0.2636, 0.5497], ["O", 0.1625, 0.7038, 0.4214], ["Be", 0.8543, 0.3521, 0.8746], ["Be", 0.2356, 0.364, 0.3372], ["O", 0.8065, 0.964, 0.8333], ["Be", 0.334, 0.7084, 0.2392], ["O", 0.1973, 0.1128, 0.014], ["N", 0.4585, 0.9677, 0.6207], ["Be", 0.1908, 0.1533, 0.17], ["Be", 0.1285, 0.208, 0.928], ["Be", 0.9278, 0.6851, 0.1664], ["Be", 0.1104, 0.9968, 0.0028], ["O", 0.6594, 0.0324, 0.5311], ["O", 0.9846, 0.6217, 0.2772], ["Lu", 0.3625, 0.78, 0.5311], ["Be", 0.7254, 0.7619, 0.5068], ["Be", 0.2648, 0.3835, 0.9341], ["O", 0.4232, 0.466, 0.254], ["Be", 0.8069, 0.3414, 0.3647], ["Be", 0.1724, 0.5902, 0.8583], ["N", 0.9469, 0.5588, 0.5926], ["Be", 0.1596, 0.8215, 0.3395], ["N", 0.5528, 0.3972, 0.8299], ["O", 0.466, 0.9586, 0.389], ["Be", 0.391, 0.5024, 0.5818], ["O", 0.1112, 0.9239, 0.8485], ["Be", 0.9346, 0.0631, 0.1563], ["Lu", 0.7791, 0.1239, 0.9811], ["Be", 0.7028, 0.9641, 0.171], ["N", 0.1492, 0.4727, 0.3788], ["Be", 0.5532, 0.7395, 0.3414], ["O", 0.4663, 0.2147, 0.2763], ["O", 0.4024, 0.9073, 0.0651], ["O", 0.9101, 0.1867, 0.6257], ["Be", 0.5497, 0.2312, 0.3829], ["Lu", 0.5577, 0.7869, 0.0666], ["N", 0.123, 0.3414, 0.9811], ["Lu", 0.9733, 0.7317, 0.4755], ["N", 0.6967, 0.252, 0.3926], ["Be", 0.332, 0.0245, 0.5782]]}, "structure_after_r2scan": {"lattice_angstrom": [[11.1, -0.171, 0.036], [-0.171, 10.898, -0.255], [0.036, -0.255, 11.028]], "sites_fractional": [["Be", 0.6357, 0.2836, 0.7892], ["Be", 0.5603, 0.7129, 0.7954], ["Be", 0.6948, 0.9049, 0.9062], ["N", 0.2613, 0.0585, 0.2593], ["O", 0.8624, 0.0545, 0.4304], ["O", 0.1694, 0.878, 0.067], ["Be", 0.8874, 0.3298, 0.1109], ["Be", 0.1165, 0.8963, 0.7129], ["N", 0.7925, 0.4635, 0.2878], ["Be", 0.5126, 0.2089, 0.1485], ["Be", 0.7146, 0.1987, 0.2303], ["O", 0.5603, 0.1679, 0.7459], ["O", 0.9646, 0.016, 0.0183], ["O", 0.4128, 0.6862, 0.3583], ["Be", 0.6955, 0.5586, 0.2005], ["O", 0.5155, 0.2292, 0.5261], ["O", 0.7323, 0.6036, 0.5052], ["Be", 0.008, 0.4354, 0.647], ["Be", 0.3042, 0.5935, 0.0593], ["Be", 0.4728, 0.5317, 0.1359], ["Be", 0.8088, 0.5104, 0.5792], ["O", 0.11, 0.1801, 0.7847], ["Be", 0.6294, 0.473, 0.719], ["Be", 0.0288, 0.2524, 0.6933], ["Be", 0.0995, 0.9716, 0.4945], ["Be", 0.6856, 0.3835, 0.0727], ["O", 0.4285, 0.0041, 0.8596], ["Lu", 0.9418, 0.8421, 0.9107], ["O", 0.994, 0.7088, 0.0448], ["Be", 0.5115, 0.4542, 0.9622], ["N", 0.9569, 0.3816, 0.7746], ["Be", 0.727, 0.0985, 0.4147], ["O", 0.4452, 0.7802, 0.7786], ["Be", 0.1388, 0.7268, 0.0717], ["O", 0.2024, 0.6325, 0.1734], ["Be", 0.1834, 0.2207, 0.5206], ["Be", 0.7642, 0.8026, 0.2531], ["O", 0.9998, 0.3787, 0.1889], ["Be", 0.1245, 0.3497, 0.1238], ["Be", 0.6544, 0.3053, 0.5281], ["N", 0.82, 0.3999, 0.0084], ["O", 0.2331, 0.6669, 0.9582], ["N", 0.6104, 0.5147, 0.0719], ["Be", 0.932, 0.4868, 0.2624], ["Be", 0.126, 0.5798, 0.28], ["Be", 0.7151, 0.5451, 0.3788], ["O", 0.089, 0.6579, 0.7738], ["N", 0.8512, 0.1927, 0.1645], ["O", 0.202, 0.4582, 0.812], ["Be", 0.4484, 0.1405, 0.8236], ["O", 0.2861, 0.1582, 0.6142], ["Lu", 0.8328, 0.9968, 0.6355], ["Be", 0.4736, 0.5521, 0.3582], ["N", 0.6678, 0.7585, 0.8871], ["N", 0.239, 0.2973, 0.1997], ["O", 0.0241, 0.9144, 0.6121], ["N", 0.6207, 0.8359, 0.2406], ["Be", 0.8316, 0.2982, 0.6933], ["Be", 0.5483, 0.1035, 0.6135], ["O", 0.8141, 0.8038, 0.3918], ["Be", 0.1958, 0.5779, 0.474], ["O", 0.6619, 0.0632, 0.2735], ["Be", 0.3427, 0.3924, 0.1572], ["Be", 0.952, 0.1663, 0.4782], ["O", 0.7842, 0.802, 0.6323], ["Be", 0.7481, 0.7229, 0.7482], ["Be", 0.3275, 0.1952, 0.2958], ["N", 0.7261, 0.3905, 0.632], ["O", 0.4425, 0.1481, 0.0436], ["O", 0.6116, 0.6032, 0.3115], ["Be", 0.3277, 0.9653, 0.3503], ["N", 0.1123, 0.3439, 0.5925], ["O", 0.8451, 0.9317, 0.2061], ["Be", 0.1157, 0.0455, 0.321], ["Be", 0.077, 0.3892, 0.8588], ["O", 0.2923, 0.2731, 0.4291], ["Be", 0.5961, 0.6231, 0.5559], ["O", 0.0911, 0.1176, 0.4673], ["O", 0.416, 0.6663, 0.1246], ["O", 0.3681, 0.3822, 0.6496], ["Be", 0.5653, 0.9601, 0.2959], ["N", 0.268, 0.5835, 0.6028], ["N", 0.3404, 0.2431, 0.8494], ["Be", 0.4862, 0.0147, 0.0075], ["Be", 0.5489, 0.9335, 0.5084], ["Be", 0.9627, 0.6128, 0.7249], ["Be", 0.1923, 0.6829, 0.6803], ["Be", 0.3255, 0.1734, 0.9808], ["O", 0.4962, 0.531, 0.5032], ["O", 0.8623, 0.6649, 0.8073], ["O", 0.7692, 0.2461, 0.821], ["Be", 0.9025, 0.9363, 0.3464], ["O", 0.6175, 0.6186, 0.7003], ["Lu", 0.7756, 0.5913, 0.9731], ["N", 0.3689, 0.4545, 0.0226], ["O", 0.05, 0.1241, 0.2241], ["O", 0.5832, 0.7765, 0.4947], ["O", 0.2819, 0.8376, 0.2699], ["Be", 0.2431, 0.1935, 0.7465], ["Be", 0.4607, 0.9187, 0.7484], ["O", 0.7903, 0.6781, 0.1574], ["N", 0.644, 0.9822, 0.0261], ["O", 0.6394, 0.2583, 0.1189], ["Be", 0.2258, 0.4388, 0.663], ["O", 0.9469, 0.2947, 0.3986], ["N", 0.0477, 0.9046, 0.3619], ["Be", 0.4274, 0.3466, 0.7766], ["O", 0.2532, 0.947, 0.4857], ["O", 0.2304, 0.8201, 0.6898], ["Be", 0.9686, 0.2399, 0.2554], ["Be", 0.0597, 0.388, 0.457], ["Be", 0.2792, 0.93, 0.1599], ["Lu", 0.2883, 0.8516, 0.8998], ["Be", 0.3785, 0.2672, 0.5488], ["O", 0.1668, 0.7112, 0.4353], ["Be", 0.8577, 0.3524, 0.8773], ["Be", 0.2382, 0.367, 0.3367], ["O", 0.8033, 0.9673, 0.8347], ["Be", 0.335, 0.7071, 0.2413], ["O", 0.1954, 0.1114, 0.0108], ["N", 0.4546, 0.9706, 0.6186], ["Be", 0.1889, 0.1494, 0.1701], ["Be", 0.1271, 0.2036, 0.9258], ["Be", 0.9318, 0.6828, 0.165], ["Be", 0.1068, 0.9917, 0.001], ["O", 0.6599, 0.0358, 0.5354], ["O", 0.9886, 0.6215, 0.2749], ["Lu", 0.3592, 0.7811, 0.5338], ["Be", 0.729, 0.7637, 0.5045], ["Be", 0.2667, 0.38, 0.9304], ["O", 0.4213, 0.4649, 0.2532], ["Be", 0.8092, 0.3404, 0.3635], ["Be", 0.1718, 0.5897, 0.8571], ["N", 0.9512, 0.5534, 0.5872], ["Be", 0.1647, 0.824, 0.3497], ["N", 0.5567, 0.4066, 0.8274], ["O", 0.4664, 0.9585, 0.3885], ["Be", 0.3887, 0.5065, 0.5841], ["O", 0.1066, 0.9227, 0.8529], ["Be", 0.9313, 0.058, 0.1559], ["Lu", 0.7792, 0.1268, 0.9801], ["Be", 0.705, 0.9633, 0.1726], ["N", 0.1494, 0.4746, 0.3771], ["Be", 0.5562, 0.7391, 0.3417], ["O", 0.4669, 0.2121, 0.2785], ["O", 0.4009, 0.9075, 0.0636], ["O", 0.91, 0.1902, 0.6244], ["Be", 0.551, 0.2265, 0.3844], ["Lu", 0.5536, 0.7874, 0.0635], ["N", 0.1228, 0.3398, 0.9812], ["Lu", 0.9719, 0.7304, 0.4718], ["N", 0.6976, 0.2519, 0.3944], ["Be", 0.3317, 0.0281, 0.575]]}, "run_times": ["r²SCAN and HSE06 on the channel's crystal in our DFT code (4 atoms): 11 s on 16 vCPUs (Intel Xeon).", "melt, quench and vibrations of the glass with PET-MAD, 6 runs (153 atoms): 3,536 to 4,282 s each on 4 vCPUs (AMD EPYC).", "r²SCAN relaxation of the glass in our DFT code, 6 runs (153 atoms): 124 to 313 s each on 16 vCPUs (AMD EPYC, Intel Xeon).", "levels of the glass in our DFT code, once with HSE06 and twice with dielectric-dependent PBE0, 6 runs (153 atoms): 223 to 587 s each on 16 vCPUs (AMD EPYC).", "melt and quench of the insulator on the channel with PET-MAD, 10 runs (329 atoms): 925 to 2,318 s each on 16 vCPUs (AMD EPYC, Intel Xeon).", "r²SCAN relaxation of the stack in our DFT code, 10 runs (419 atoms): 372 to 817 s each on 16 vCPUs (AMD EPYC)."]}